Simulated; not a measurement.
{"formula": "Ta4Nb3W2", "space_group": "C2/m", "property": "orbital make-up of the electronic states", "method": {"name": "r²SCAN, with Löwdin's projections of the states", "program": "our DFT code", "known_error": "In our tests on 61 crystals, our DFT code and VASP agreed within 0.05 eV on a centre and 1 point on a share nine times in ten, but another choice of orbitals often changes a share by 10 to 60% of itself, and typically moves a centre by 0.1 eV, or by 0.3 for an early metal's d and 0.7 for a metal's p."}, "notes": ["Our DFT code projects the states on free atoms' orbitals, made orthogonal by Löwdin's method, and our own script averages over energy, so counts and shares are approximate.", "A shell's centre is the mean energy of the middle 80% of its filled states, over all its element's atoms, and its marks are the means around their 10% and 90% points. Its count includes its share of the bonds, so a formally empty shell has one too.", "Energies are from the Fermi level, and states are counted down to −17 eV. A shell may have gaps between its marks, so its centre is a mean and needn't be a level. Weight in a distant band can pull a mark far out, and the centre too.", "Densities of states are of both spins, and are converged to about 5%, except beside narrow peaks and in dips. Those at the Fermi level are averaged over about 0.1 eV, so beside a steep edge they take in its tail.", "The rest of the states lies in shells that aren't named, such as most elements' outer s, or in no orbital, as between the atoms. Most metals' empty p shells aren't projected on, so their neighbours' counts and shares take in part of that weight.", "These states are calculated without spin–orbit coupling, which would split Ta 5d and W 5d."], "values": {"filled_shells": {"Ta 5d": {"electrons_per_atom": 4.0, "centre_eV": -1.77, "lower_mark_eV": -3.8, "upper_mark_eV": -0.3}, "Nb 4d": {"electrons_per_atom": 4.3, "centre_eV": -1.85, "lower_mark_eV": -3.9, "upper_mark_eV": -0.4}, "W 5d": {"electrons_per_atom": 4.9, "centre_eV": -2.08, "lower_mark_eV": -3.9, "upper_mark_eV": -0.5}}, "states_at_the_fermi_level_per_eV_per_atom": 1.04, "mean_states_per_eV_per_atom_in_ranges_from_the_fermi_level": {"−1.5 to 0 eV": 1.35, "−0.3 to 0 eV": 1.24, "0 to 0.3 eV": 0.93, "0 to 1.5 eV": 0.52}, "shares_at_the_fermi_level_percent": {"Ta 5d": 42, "Nb 4d": 30, "W 5d": 14, "the rest": 15}, "states_at_the_fermi_level_per_eV_per_atom_of_its_element": {"Ta 5d": 0.98, "Nb 4d": 0.94, "W 5d": 0.64}}, "structure": {"cell": {"a": 13.965, "b": 3.252, "c": 7.307, "beta": 108.63}, "sites": [["Ta", "4i", 0.2212, 0, 0.3258], ["Ta", "4i", 0.444, 0, 0.6646], ["Nb", "2a", 0, 0, 0], ["Nb", "4i", 0.1124, 0, 0.6744], ["W", "4i", 0.3315, 0, 0.0011]], "relaxed_in": "r²SCAN", "starting_structure": "a calculated one from the Alexandria database"}, "ground_state": {"method": "r²SCAN", "program": "our DFT code", "energy_above_hull_meV_per_atom": 37, "magnetic_order": "none"}, "notes_on_the_results": {"notes": ["Within 1.5 eV of the Fermi level the density of states, per eV and atom and averaged over about 0.1 eV, is highest (1.63) at −0.50 eV. It stays above half of that from −2.12 to +0.28 eV, which reaches beyond those 1.5 eV. Within 1.5 eV of the Fermi level it is lowest (0.36) at +0.85 eV."]}, "run_times": {"this_property": ["Our DFT code, r²SCAN single point with density of states (9 atoms, 605 k-points, 4,410-point k-mesh for the density of states): 74 s on 16 vCPUs (AMD EPYC)."]}}